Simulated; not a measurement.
{"formula": "BiCu2AlS4", "space_group": "I-42m", "property": "phonon spectrum", "method": {"name": "harmonic phonons by finite displacements in r²SCAN", "program": "Our DFT code for the forces and phonopy 4.13 for the interpolation, with our own scripts for the force constants and sums", "known_error": "In our tests of r²SCAN, 11 of 136 crystals with a measured structure had an imaginary mode, and in 7 crystals whose lowest mode was at 20i to 73i cm⁻¹, VASP's lay within 9 cm⁻¹ of it."}, "notes": ["The force constants are from frozen waves at 4 distinct wavevectors, on a superlattice that is at least 11 Å across.", "The LO–TO splitting is from Born charges and ε∞ found by perturbation theory in our DFT code with r²SCAN.", "The optical frequencies at Γ are without the shift of the longitudinal modes.", "The zone's boundary is listed only where a wave doubles the cell.", "The dispersion's lines are in the reciprocal axes of the conventional cell, and run from Γ up to the wave that doubles the primitive cell. A point with * is interpolated, which is least sure for the lowest branches, and can make a real mode imaginary. At ζ = 0 the longitudinal modes have their shift for that direction. A mode with * that lies below the lowest calculated one may be the interpolation's own error.", "A negative frequency is an imaginary one.", "Wavevectors q are in the reciprocal axes of the conventional cell.", "The vibrations are calculated without spin–orbit coupling, which can shift them with such heavy atoms.", "The remaining notes are on the crystal's structure and ground state.", "The ground state's two gaps alone don't show whether spin–orbit coupling has inverted the bands.", "r²SCAN puts Cu's and Ag's filled d levels too high, so such a compound's gap is typically 0.6 to 1.1 eV too narrow, and can close.", "With spin–orbit coupling a gap in r²SCAN is usually too narrow, unless the bands are inverted, so it needn't be nearer the real one than the gap without."], "caution": "Some of these results are doubtful; see the notes after them.", "structure": {"cell": {"a": 5.666, "c": 10.477}, "sites": [["Bi", "2a", 0, 0, 0], ["Cu", "4d", 0, 0.5, 0.25], ["Al", "2b", 0, 0, 0.5], ["S", "8i", 0.2152, 0.2152, 0.3604]], "relaxed_in": "r²SCAN", "starting_structure": "a calculated one from the Alexandria database"}, "values": {"has_imaginary_modes": true, "most_imaginary_frequency_cm-1": -52, "most_imaginary_at": "q = (1/2, 0, 1/2)", "highest_frequency_cm-1": 471, "optical_frequencies_at_gamma_cm-1": [46, 46, 64, 70, 108, 108, 146, 179, 179, 209, 209, 251, 251, 260, 261, 272, 283, 347, 411, 411, 428], "highest_longitudinal_frequency_at_gamma_cm-1": 439, "frequencies_at_zone_boundary_cm-1": {"q = (1/2, 0, 1/2)": [-52, 45, 62, 65, 68, 80, 84, 96, 106, 146, 162, 183, 227, 232, 241, 249, 256, 263, 266, 273, 344, 401, 428, 454], "q = (1/2, 1/2, 0)": [30, 39, 39, 50, 60, 66, 78, 94, 123, 169, 171, 185, 203, 207, 227, 244, 267, 269, 273, 287, 334, 413, 416, 471], "q = (0, 0, 1)": [32, 32, 45, 55, 56, 56, 98, 101, 101, 171, 186, 186, 203, 203, 234, 253, 253, 260, 272, 281, 351, 413, 413, 446]}, "dispersion_cm-1": {"(ζ, 0, 0)": {"ζ = 0": [0, 0, 0, 46, 46, 64, 69, 108, 108, 146, 179, 183, 209, 230, 251, 259, 261, 261, 272, 283, 347, 411, 428, 437], "ζ = 1/4*": [-40, 29, 50, 54, 63, 66, 75, 99, 106, 143, 171, 176, 223, 236, 246, 255, 260, 262, 267, 280, 346, 402, 436, 442], "ζ = 5/12*": [-55, 48, 61, 63, 68, 78, 88, 90, 104, 146, 165, 170, 228, 241, 244, 249, 259, 262, 263, 274, 344, 400, 433, 451], "ζ = 1/2*": [-53, 54, 63, 64, 70, 77, 85, 95, 106, 151, 165, 171, 222, 241, 242, 247, 259, 262, 265, 272, 344, 400, 430, 453], "ζ = 3/4*": [-19, 54, 57, 59, 64, 64, 94, 95, 107, 166, 183, 188, 200, 209, 238, 249, 255, 267, 269, 276, 346, 408, 421, 450], "ζ = 1": [32, 32, 45, 55, 56, 56, 98, 101, 101, 171, 186, 186, 203, 203, 234, 253, 253, 260, 272, 281, 351, 413, 413, 446]}, "(ζ, ζ, 0)": {"ζ = 0": [0, 0, 0, 46, 46, 64, 69, 108, 108, 146, 179, 183, 209, 230, 251, 259, 261, 261, 272, 283, 347, 411, 428, 437], "ζ = 1/8*": [15, 20, 29, 47, 55, 64, 74, 104, 105, 145, 178, 178, 208, 236, 248, 257, 257, 264, 271, 283, 346, 412, 422, 444], "ζ = 1/4*": [25, 27, 47, 51, 66, 75, 86, 91, 103, 150, 171, 175, 206, 240, 241, 250, 255, 267, 269, 287, 342, 413, 416, 455], "ζ = 3/8*": [29, 36, 48, 54, 63, 71, 75, 93, 116, 161, 170, 178, 207, 217, 232, 246, 263, 268, 272, 288, 337, 414, 415, 466], "ζ = 1/2": [30, 39, 39, 50, 60, 66, 78, 94, 123, 169, 171, 185, 203, 207, 227, 244, 267, 269, 273, 287, 334, 413, 416, 471]}, "(0, 0, ζ)": {"ζ = 0": [0, 0, 0, 46, 46, 64, 70, 108, 108, 151, 179, 179, 209, 209, 251, 251, 261, 261, 283, 286, 347, 411, 411, 439], "ζ = 1/4*": [9, 9, 31, 48, 48, 62, 71, 107, 107, 153, 180, 180, 208, 208, 251, 251, 251, 269, 281, 283, 348, 411, 411, 440], "ζ = 1/2*": [20, 20, 46, 52, 52, 59, 80, 104, 104, 158, 183, 183, 206, 206, 242, 252, 252, 275, 276, 277, 349, 412, 412, 443], "ζ = 3/4*": [29, 29, 46, 55, 55, 56, 93, 102, 102, 166, 185, 185, 204, 204, 236, 252, 252, 265, 273, 279, 350, 413, 413, 445], "ζ = 1": [32, 32, 45, 55, 56, 56, 98, 101, 101, 171, 186, 186, 203, 203, 234, 253, 253, 260, 272, 281, 351, 413, 413, 446]}}, "density_of_states": {"bin_width_cm-1": 25, "percent_of_modes": [1, 5, 16, 8, 5, 1, 6, 6, 5, 10, 13, 4, 0, 4, 0, 0, 7, 2, 3], "percent_imaginary": 3.0}, "mean_frequency_cm-1": null, "zero_point_energy_meV_per_atom": null, "vibrational_entropy_J_per_K_mol_atoms": null, "isochoric_heat_capacity_J_per_K_mol_atoms": null}, "ground_state": {"method": "r²SCAN", "program": "our DFT code", "energy_above_hull_meV_per_atom": 71, "magnetic_order": "none"}, "notes_on_the_results": {"notes": ["There are imaginary modes at 1 of the 4 wavevectors that were calculated. The lowest calculated mode is 52i cm⁻¹ at q = (1/2, 0, 1/2). It has 64% of its kinetic energy on Bi and 31% on S. So the crystal would distort at 0 K, unless zero-point motion prevents it. Heat can make such a structure stable, which harmonic phonons can't show.", "The sums over the modes don't count as values, since they need every mode to be real. With every imaginary mode, which is 3.0% of all, taken as a real one of the same size, the sums over the zone give a mean frequency of 197 cm⁻¹, a zero-point energy of 36.7 meV per atom, and at 298 K an entropy of 34.1 and a heat capacity of 22.6 J/(K·mol of atoms). The lowest gap in the spectrum runs from 123 to 143 cm⁻¹."]}, "run_times": {"this_property": ["Our DFT code, r²SCAN single point (8 atoms, 8×8×8 k-mesh): 21 s on 4 vCPUs (AMD EPYC).", "Our DFT code, r²SCAN single point, 34 runs: from 13 s (8 atoms, 8×8×8 k-mesh) to 43 s (16 atoms, 256 k-points) on 16 vCPUs (AMD EPYC), summing to 15 min.", "Our DFT code, r²SCAN DFPT permittivity and Born charges with their ground state (8 atoms, 147 k-points, further k-points of its own for the field's response): 14 s on 16 vCPUs (AMD EPYC).", "phonopy, phonon spectrum and thermal properties from given force constants (8 atoms): 2 s on 4 vCPUs (AMD EPYC).", "phonopy, phonon density of states from given force constants (8 atoms): 2 s on 4 vCPUs (AMD EPYC).", "phonopy, phonon dispersion from given force constants (8 atoms): 1 s on 4 vCPUs (AMD EPYC).", "Together these used 4.2 vCPU-hours."]}}